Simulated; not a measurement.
{"formula": "Nd2W2O9", "space_group": "P2_1/c", "property": "band gap", "method": {"name": "HSE06, without phonons or spin–orbit coupling, but for the values that name the coupling", "program": "our DFT code"}, "notes": ["Real 4f levels can lie within the gap, and absorb light below it.", "Coordinates of k are in the reciprocal axes of the conventional cell.", "The remaining notes are on the crystal's structure and ground state.", "Nd is calculated as trivalent, with its 4f electrons held in the core, so their moment and levels are left out. Its PAW file is pslibrary's, regenerated with an added f projector that was set by agreement with VASP.", "The ground state's values with spin–orbit coupling are our DFT code's without it, plus the changes that VASP finds in r²SCAN, since our DFT code can't add it with our PAW files that hold 4f electrons in the core."], "values": {"band_gap_eV": 4.79, "gap_type": "direct", "valence_top_at": "Γ", "conduction_bottom_at": "Γ", "least_direct_gap_eV": 4.79, "band_gap_with_spin_orbit_eV": 4.74, "least_direct_gap_with_spin_orbit_eV": 4.74}, "structure": {"cell": {"a": 7.654, "b": 9.885, "c": 9.273, "beta": 107.41}, "sites": [["Nd", "4e", 0.2172, 0.046, 0.4277], ["Nd", "4e", 0.2723, 0.0539, 0.8456], ["W", "4e", 0.0751, 0.7251, 0.4638], ["W", "4e", 0.4295, 0.7472, 0.263], ["O", "4e", 0.0065, 0.0964, 0.1769], ["O", "4e", 0.0532, 0.1059, 0.6068], ["O", "4e", 0.0884, 0.2093, 0.9286], ["O", "4e", 0.2381, 0.6349, 0.1419], ["O", "4e", 0.2412, 0.6893, 0.8609], ["O", "4e", 0.2705, 0.6226, 0.5776], ["O", "4e", 0.4004, 0.2178, 0.3374], ["O", "4e", 0.4544, 0.0911, 0.658], ["O", "4e", 0.4887, 0.1203, 0.0947]], "relaxed_in": "r²SCAN", "starting_structure": "a measured one from the Crystallography Open Database"}, "ground_state": {"method": "r²SCAN", "program": "our DFT code", "energy_above_hull_meV_per_atom": 0, "band_gap_eV": 3.72, "band_gap_with_spin_orbit_eV": 3.67, "magnetic_order_without_4f_moments": "none"}, "notes_on_the_results": {"notes": ["The valence bands are as high at the zone-boundary point k = (0, 0.5, 0), to within 0.01 eV.", "The gap with spin–orbit coupling is HSE06's, less the 0.05 eV that the coupling takes from the gap in VASP's r²SCAN on this structure. That is only an estimate. The least direct gap with it is estimated in the same way. The coupling can't be added in our DFT code, since our PAW files with 4f electrons in the core are only scalar-relativistic."], "on_the_method": {"known_error": "In our tests on 35 oxides of early transition metals to which it gave over 4 eV, HSE06's gap was always wider than the measured one, mostly an edge of absorption, by 1.0 eV on average."}}, "run_times": {"this_property": ["Our DFT code, HSE06 single point with band energies (52 atoms, 8 k-points, bands at 4 k-points): 4.5 min on 32 vCPUs (AMD EPYC)."]}}